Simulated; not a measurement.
{"formula": "BaSr2MgSi2O8", "space_group": "P-3m1", "property": "point defect", "of": {"defect": "Sr vacancy"}, "method": {"name": "r²SCAN supercell at one k-point, searched from several starting structures in PBEsol, corrected for its size, and set against HSE06's band edges", "program": "VASP 6.6.1, with our DFT code for the band edges and the permittivity, and pydefect 0.10.1 for the correction", "known_error": "This sort of defect wasn't checked systematically, but donors' levels deeper than 0.1 eV were 0.4 eV from measured ones on average, and anion vacancies' 0.6 eV, and localised holes were up to 0.8 eV too deep; formation energies were 0.5 eV off for Schottky and Frenkel pairs, nearly all in halides, and a like calculation of neutral oxygen vacancies was 0.8 eV off."}, "notes": ["Charges from +2 to −2 were calculated, in a supercell of 84 atoms whose images lie 9.5 Å apart. There, at one mean-value k-point, away from Γ, VASP relaxed 35 defect structures with PBEsol, and then, with r²SCAN, the best at each charge that the defect held. A relaxation stops, often at its first step in the second functional, once it is predicted to gain under 4 meV more in the first or 8 meV in the second, and that gain is counted. One that runs out of steps may have up to 50 meV left. The size correction (after Kumagai and Oba) uses a static permittivity of 9.8 to 18.4 by axis.", "At a charge of 0 or above, the vacancy's holes can bond the anions around it in many ways. So further starting structures brought those anions together, or moved one towards the empty site. The most promising new structures, if any, were also relaxed in r²SCAN, and count where it finds them clearly lower. A still lower one isn't ruled out.", "The remaining notes are on the crystal's structure and ground state.", "The gap in r²SCAN is typically 20 to 30% too narrow, by our tests."], "caution": "Some of these results are doubtful; see the notes after them.", "values": {"host_band_gap_eV": 6.66, "stable_charges": [0, -1, -2], "further_charges_may_be_stable": true, "transition_levels": [{"charges": "0/-1", "above_valence_band_eV": null, "below_conduction_band_eV": null}, {"charges": "-1/-2", "above_valence_band_eV": 1.67, "below_conduction_band_eV": 4.99, "kind": "hole localised at the defect"}], "formation_energy_with_fermi_level_at_valence_band_top_eV": {"0": null, "-1": 4.23, "-2": 5.91}, "formation_energy_with_fermi_level_in_mid_gap_eV": -0.76, "growth_for_these_energies": {"favours_the_defect": "most", "chemical_potentials_from_elements_at_0_K_eV": {"Sr": -5.84}, "in_equilibrium_with": ["O₂ gas at 1000 K and 1 bar", "solid Sr₂MgSi₂O₇ from the Materials Project", "solid Ba₂MgSi₂O₇ from the Materials Project"]}, "opposite_growth": {"chemical_potentials_from_elements_at_0_K_eV": {"Sr": -1.19}, "in_equilibrium_with": ["solid MgO from the Materials Project", "solid BaSrSiO₄ (structure by analogy)", "solid BaSi₂ from the Materials Project", "solid Sr₂SiO₄ from the Materials Project"], "adds_to_formation_energy_eV": 4.65}, "unpaired_electrons": {"-1": 1, "-2": 0}, "capture_of_a_carrier": {"charge_before": -1, "captures": "electron", "zero_phonon_line_eV": 4.99, "relaxation_energy_eV": 1.59, "mean_phonon_energy_meV": 69, "huang_rhys_factor": 22.9, "classical_barrier_to_nonradiative_capture_eV": 1.82, "emission_peak_if_radiative_eV": 3.4, "emission_width_at_300_K_eV": 0.84}}, "structure": {"cell": {"a": 5.495, "c": 7.02}, "sites": [["Ba", "1a", 0, 0, 0], ["Sr", "2d", "1/3", "2/3", 0.3381], ["Mg", "1b", 0, 0, 0.5], ["Si", "2d", "1/3", "2/3", 0.7706], ["O", "2d", "1/3", "2/3", 0.9988], ["O", "6i", 0.1751, 0.8249, 0.6771]], "relaxed_in": "r²SCAN", "starting_structure": "a calculated one from the Materials Project"}, "ground_state": {"method": "r²SCAN", "program": "our DFT code", "energy_above_hull_meV_per_atom": 0, "magnetic_order": "none"}, "notes_on_the_results": {"notes": ["Aligned by the mean electrostatic potential, HSE06's valence-band top lies 0.80 eV below r²SCAN's, and its conduction-band bottom 0.13 eV above r²SCAN's, whose gap is 5.74 eV with the supercell's settings. Unless it is said below, a deep level stays put while those edges move, so its depth changes by that edge's shift.", "The level (0/−1) isn't given: a further hole may well be held like the one before it, but this method can't show how deeply. At the level (−1/−2) the hole is localised on a single O (one with 3 Ba and 1 Si neighbours). Its energy is taken from the orbital that it empties, in the distorted cell with that orbital filled, since r²SCAN would spread it out, and moves with the valence-band top from r²SCAN to HSE06. It isn't known whether the defect can turn positive.", "At a charge of −2, its 10 nearest O (at first 2.38 to 2.82 Å away) move about 0.1 Å outwards. At a charge of −1 the defect has the localised hole. 65% of its orbital is on one O, with 23% on another O nearby. The first O's bond to Si, of 1.58 Å, lengthens by 0.07 Å, and its 3 bonds to Ba, of 2.92 Å, lengthen by between 0.01 and 0.44 Å. The O moves 0.30 Å relative to those neighbours.", "At a charge of −1 the defect can capture an electron from the conduction-band bottom, which frees 4.99 eV. The atoms then move, by 4.2 amu^½ Å in mass-weighted distance, and give 1.59 eV to phonons, so the emission peaks at 3.40 eV. Of that relaxation, 0.46 eV is the correction for the cell's size, mostly for the ions' polarisation beyond it. The motion and its forces are only those within the cell. By the forces that set off that motion, the phonons' mean energy is 69 meV, and so the Huang–Rhys factor is 23. That makes the band 0.78 eV wide at half its height in the cold, and 0.84 eV at 300 K. The two states' parabolas cross 1.8 eV up, which is the classical barrier to capture without light. Any error in HSE06's gap passes into these energies. Stiff modes rule the phonons' mean energy, so the Huang–Rhys factor is a lower bound. In our tests in GaN, this method's emission peaks were 0.15 to 0.9 eV too low.", "These further numbers aren't settled. A state at a charge of 0 isn't counted, since this method can't put a further, loosely held hole on the same footing as the trapped first one. If it is counted, then by r²SCAN's own states, at +2, +1, 0, −1 and −2, without the trapped one, (0/−2) lies 0.66 eV above the valence-band top, and the metastable (0/−1) lies 0.98 eV above the valence-band top. A carrier in a wide orbital is counted from its band edge there, and moves with it from r²SCAN to HSE06. The energy of so spread a hole depends on the cell. At its one k-point, the perfect crystal's highest filled level lies 0.05 eV below the valence-band top.", "By this method a hole also traps itself in the perfect crystal, by 0.92 eV, so no more than the rest of its depth binds it to the defect.", "These numbers aren't settled, and are only for information. With the Fermi level at the valence-band top, the formation energy came out at 4.08 eV or less at a charge of 0. A bound isn't a run's energy, but that of the next charge with a weakly bound carrier added.", "O₂ is taken as no richer than at 1000 K and 1 bar, and all else is at 0 K. With the Fermi level less than 3.71 eV below the conduction-band bottom its energy is below zero, so it would form until it had pushed the Fermi level back.", "HSE06 often makes so wide a gap too narrow, by a few tenths of an eV or, in the widest, by over 2 eV, so levels may lie further from one edge or both than is given, and one just inside the true gap may be missed. The edges' error also passes into the formation energies of charged states, and of those with a shallow or localised carrier."]}, "run_times": {"this_property": ["Our DFT code, r²SCAN single point (14 atoms, 72 k-points): 6 s on 4 vCPUs (AMD EPYC).", "Our DFT code, HSE06 single point (14 atoms, 36 k-points): 16 s on 16 vCPUs (AMD EPYC).", "Our DFT code, r²SCAN single point with band energies (14 atoms, 108 k-points, bands at 4 k-points): 10 s on 4 vCPUs (AMD EPYC).", "Our DFT code, r²SCAN DFPT Γ-point phonons, permittivity and Born charges with their ground state (14 atoms, 72 k-points, further k-points of its own for the field's response): 21 s on 16 vCPUs (AMD EPYC).", "pydefect, finite-size charge corrections, 34 runs: 2 to 7 s each on 4 vCPUs, summing to 1.7 min.", "Its runs, timed or not, include those on the perfect crystal, and any on an element, but not those behind its hull of competing phases."]}}